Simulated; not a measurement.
{"formula": "TeO2", "space_group": "P4_12_12", "property": "point defect", "of": {"defect": "Ho on Te's site"}, "method": {"name": "HSE06 supercell at one k-point, with the atoms relaxed from where r²SCAN left them after a search in PBEsol, and corrected for its size, with r²SCAN's changes of energy in a larger supercell of 96 atoms, with the 4f electrons of Ho held in the core, as many as Ho³⁺ has", "program": "VASP 6.6.1, with our DFT code for the band gap and the permittivities, and pydefect 0.10.1 for the correction", "known_error": "This sort of defect wasn't checked systematically, but donors' levels deeper than 0.1 eV were 0.3 eV from measured ones on average, and anion vacancies' 0.5 eV; any level at which the 4f shell of Ho gains or loses an electron is missing, and so is any charge that needs one; those tests had no larger supercell and no relaxation in the hybrid."}, "notes": ["Charges from +3 to −1 were calculated, in a supercell of 48 atoms whose images lie 9.7 Å apart. There, at one mean-value k-point, away from Γ, VASP relaxed 24 defect structures with PBEsol, and then, with r²SCAN, the best at each charge that the defect held. A relaxation stops, often at its first step in the second functional, once it is predicted to gain under 4 meV more in the first or 8 meV in the second, and that gain is counted. One that runs out of steps may have up to 50 meV left. The size correction (after Kumagai and Oba) uses a static permittivity of 20 to 24 by axis.", "This Ho has no valence electron left to give once the defect's charge is −1, so at +3 the further holes are on the host's atoms, some of which may have formed a new bond. Only the nearest neighbours are listed, so longer bonds may be left out.", "The remaining notes are on the crystal's structure and ground state.", "The gap in r²SCAN is typically 20 to 30% too narrow, by our tests."], "caution": "Some of these results are doubtful; see the notes after them.", "structure": {"cell": {"a": 4.845, "c": 7.704}, "sites": [["Te", "4a", 0.0299, 0.0299, 0], ["O", "8b", 0.1389, 0.262, 0.184]], "relaxed_in": "r²SCAN", "starting_structure": "a calculated one from the Materials Project"}, "values": {"host_band_gap_eV": 4.16, "stable_charges": null, "transition_levels": [{"charges": "+3/+2", "above_valence_band_eV": 0.37, "below_conduction_band_eV": 3.79}, {"charges": "+2/-1", "above_valence_band_eV": null, "below_conduction_band_eV": null}]}, "ground_state": {"method": "r²SCAN", "program": "our DFT code", "energy_above_hull_meV_per_atom": 0, "magnetic_order": "none"}, "notes_on_the_results": {"notes": ["VASP then relaxed the perfect cell and six of the defect's structures in HSE06, on the same lattice. The perfect cell's atoms moved by up to 0.03 Å, which gained 0.10 eV, and the defect's structures were given the same moves beforehand. The valence-band top is the perfect cell's highest level, moved by r²SCAN's step from its k-point to the true top, and the gap of 4.2 eV is HSE06's by our DFT code. These values leave out spin–orbit coupling, which narrows the ground state's gap by 0.09 eV.", "The study in r²SCAN has these doubts. The closed shell at a charge of +1 came out unstable beside a stable open one, from whose structure it wasn't started. So a lower form or spin of it may have been missed, and its energy and levels aren't settled. The hybrid started only from its structures, so a level beside a charge of +1 isn't settled here either.", "With r²SCAN, VASP also relaxed the states that are stable or nearly so in a larger supercell, of 96 atoms whose images lie 12.4 Å apart, and corrected them likewise. That changed their energies by +0.08 eV at +2, +0.05 eV at +1, −0.02 eV at 0 and −0.08 eV at −1. HSE06 wasn't run in that cell, and its energies at those charges are given the same changes.", "As the Fermi level rises through the gap, the defect's charge seems to go from +3 to +2, then −1. (+3/+2) lies 0.37 eV above the valence-band top and 3.79 eV below the conduction-band bottom. (+2/−1) isn't settled, and came out 0.95 eV above the valence-band top and 3.21 eV below the conduction-band bottom. It takes more than one electron at once (negative U), and there the charge +1 lies 0.59 eV higher and 0 lies 0.47 eV higher.", "Counting from the valence-band top, the study from r²SCAN's energies, in the same gap, has (+2/−1) at 0.88 eV. Not all of that study's levels are settled.", "At a charge of −1, it has 6 O at 2.15 to 2.60 Å, where Te had 4 O at 1.88 to 2.11 Å, and lies 0.3 Å off the site. At a charge of +2, with one unpaired electron and 96% of the atoms' spin on two O, it has 8 O at 2.21 to 2.62 Å, where Te had 4 O at 1.88 to 2.11 Å, and lies 0.9 Å off the site, and 2 O atoms have moved 0.8 Å off their sites. At a charge of +3, it has 6 O at 2.18 to 2.58 Å, where Te had 4 O at 1.88 to 2.11 Å (of which 2 O are now 3.18 Å away), and lies 1.0 Å off the site, and 2 O atoms have moved 1.1 Å away from the defect's site.", "At a charge of +1 it can rearrange, but the best such structure that was found misses being stable by 0.59 eV where it comes nearest: it has 6 O at 2.15 to 2.61 Å, where Te had 4 O at 1.88 to 2.11 Å, and lies 0.7 Å off the site, and one O atom has moved 1.1 Å off its site.", "The defect's own relaxation in HSE06 gained 0.08 eV at +3, 0.02 eV at +2, 0.03 eV at +1, 0.03 eV at 0 and 0.02 eV at −1.", "The following capture's numbers are only for information, and aren't settled, since one of its two states isn't counted as stable. At a charge of 0 the defect can capture an electron from the conduction-band bottom, which frees 3.68 eV. The atoms then move, by 3.0 amu^½ Å in mass-weighted distance, and give 0.87 eV to phonons, so the emission peaks at 2.81 eV. Of that relaxation, 0.28 eV is the correction for the cell's size, mostly for the ions' polarisation beyond it. The motion and its forces are only those within the cell. By the forces that set off that motion, the phonons' mean energy is 63 meV, and so the Huang–Rhys factor is 14. That makes the band 0.55 eV wide at half its height in the cold, and 0.60 eV at 300 K. The two states' parabolas cross 2.3 eV up, which is the classical barrier to capture without light. Any error in HSE06's gap passes into these energies. This capture is at the level (0/−1), 0.48 eV above the valence-band top and 3.68 eV below the conduction-band bottom. That isn't among the levels above, since the state at a charge of 0 misses being stable by 0.47 eV where it comes nearest. In that state, with one unpaired electron and 73% of the atoms' spin on two O and one Te, it has 6 O at 2.19 to 2.57 Å, where Te had 4 O at 1.88 to 2.11 Å, and lies 0.4 Å off the site.", "At a charge of +3 at least one starting structure didn't settle, or rearranged the whole cell, and is left out. The 4f electrons of Ho are held in the core, so any band edge, level or trapping that they would bring is left out.", "HSE06 often makes so wide a gap too narrow, by a few tenths of an eV or, in the widest, by over 2 eV, so levels may lie further from one edge or both than is given, and one just inside the true gap may be missed.", "Another form of this crystal is 1 meV per atom lower, so this one may be unstable to a distortion that this supercell can't hold.", "The remaining notes are on the crystal's structure and ground state.", "The crystal's relaxation began in space group P2_12_12_1 with 12 atoms in the primitive cell, and ended within 0.03 Å of the higher symmetry of space group P4_12_12."]}, "run_times": {"this_property": ["Our DFT code, r²SCAN single point, 2 runs (12 atoms): 14 s (75 k-points) and 18 s (216 k-points) on 4 vCPUs (AMD EPYC).", "Our DFT code, HSE06 single point with band energies (12 atoms, 32 k-points, bands at 3 k-points): 34 s on 16 vCPUs (AMD EPYC).", "Our DFT code, r²SCAN single point with band energies (12 atoms, 96 k-points, bands at 4 k-points): 7 s on 4 vCPUs (AMD EPYC).", "Our DFT code, r²SCAN DFPT Γ-point phonons, permittivity and Born charges with their ground state (12 atoms, 75 k-points, further k-points of its own for the field's response): 28 s on 16 vCPUs (AMD EPYC).", "pydefect, finite-size charge corrections, 42 runs: 2 to 4 s each on 4 vCPUs (AMD EPYC), summing to 1.8 min.", "Its runs, timed or not, include those on the perfect crystal, and the semilocal search for the defect's structures."]}}